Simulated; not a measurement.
{"formula": "RbSe3S", "space_group": "P-1", "property": "relaxed structure and formation energy", "method": {"name": "r²SCAN+rVV10", "program": "dft"}, "notes": ["The hull is built from a list of measured and predicted phases of these elements, in the same method. Most of those were relaxed by a learned potential and then loosely by DFT, which in a few left the potential's cell as it was.", "A label such as Se1 counts that element's sites, in the structure's order.", "The formation energy is relative to bcc Rb, trigonal Se and orthorhombic S₈.", "Our list of phases has no other structure of this formula, so none was compared."], "caution": "Some of these results are doubtful; see the notes after them.", "values": {"formation_energy_eV_per_atom": -0.428, "energy_above_hull_meV_per_atom": 77, "cohesive_energy_eV_per_atom": 2.83, "band_gap_eV": 0.11, "gap_is_direct": false, "least_direct_gap_eV": 0.48, "density_g_per_cm3": 3.73, "volume_Å3_per_atom": 31.55, "magnetic_order": "none", "dimensions_of_bonding": 3, "is_polar": false, "nearest_neighbours_Å": {"Se–S": 2.09, "Se–Se": 2.31, "Rb–Se": 3.43}, "neighbours": {"Rb": "9 Se at 3.43 to 4.31 Å and 2 S at 3.46 and 3.52 Å [2 more Se at 4.52 to 4.64 Å]", "Se1": "2 Se at 2.31 and 2.44 Å (100° apart) and 3 Rb (1 at 3.55, 1 at 3.59 and 1 at 4.01 Å)", "Se2": "1 Se at 2.31 Å and 4 Rb at 3.43 to 3.51 Å", "Se3": "1 S at 2.09 Å, 1 Se at 2.44 Å (S–Se–Se 106°) and 2 Rb at 4.26 and 4.31 Å", "S": "1 Se at 2.09 Å and 2 Rb at 3.46 and 3.52 Å"}, "lowest_mixture_of_other_formulas": [{"formula": "Rb2Se5", "space_group": "P2_12_12_1", "share_of_atoms": 0.42, "formation_energy_eV_per_atom": -0.71, "structure_is_from": "the Materials Project"}, {"formula": "Se", "share_of_atoms": 0.3}, {"formula": "Rb2S5", "space_group": "P2_12_12_1", "share_of_atoms": 0.28, "formation_energy_eV_per_atom": -0.74, "structure_is_from": "the Materials Project"}], "energy_above_that_mixture_meV_per_atom": 77}, "structure": {"cell": {"a": 6.119, "b": 6.681, "c": 8.327, "alpha": 98.4, "beta": 109.84, "gamma": 91.95}, "sites": [["Rb", "2i", 0.1696, 0.2406, 0.3317], ["Se", "2i", 0.1132, 0.7124, 0.1702], ["Se", "2i", 0.2374, 0.768, 0.469], ["Se", "2i", 0.487, 0.7461, 0.1277], ["S", "2i", 0.4103, 0.68, 0.8602]], "relaxed_in": "r²SCAN+rVV10", "before_relaxation": {"source": "a calculated one from the Alexandria database", "space_group": "P-1", "cell": {"a": 6.358, "b": 7.036, "c": 8.44, "alpha": 90.67, "beta": 103.18, "gamma": 94.48}, "sites": [["Rb", "2i", 0.192, 0.2379, 0.3645], ["Se", "2i", 0.1243, 0.7069, 0.1507], ["Se", "2i", 0.245, 0.7411, 0.4337], ["Se", "2i", 0.4599, 0.7488, 0.0531], ["S", "2i", 0.38, 0.8637, 0.8191]]}}, "notes_on_the_results": {"notes": ["DFT reaches this structure both by itself and after a learned potential has taken the relaxation's first steps. No distortion of lower symmetry was looked for, except any that an order of spins or orbitals brings, so the crystal may be unstable against one.", "With a gap as narrow as this crystal's, r²SCAN+rVV10 can put the wrong valley lowest, as it does in Ge.", "The crystal's relaxation moved far from the starting structure.", "No moments survive from a start with parallel spins.", "The band gap is indirect, from Γ to the zone-boundary point k = (0.5, 0.5, −0.5). The least direct gap lies at a point near k = (0.21, 0.45, −0.35). Here k is in the reciprocal axes of the conventional cell.", "In r²SCAN+rVV10, a gap as narrow as this crystal's is often half the real one, or less."], "on_the_method": {"known_error": "On compounds with a large volume per atom in our tests, it missed measured formation enthalpies by 0.06 eV per atom and volumes by 1.7% on average. Its competing phases and elements may have used any of our builds. Put on one zero, their energies agreed within 0.13 meV per atom in nine of ten, but about one magnetic run in fifty ended in another state."}}, "run_times": {"relaxation_and_ground_state": ["The learned potential PET-MAD, first guess at the structure, which DFT may not use (10 atoms): 14 s on 4 vCPUs (Intel Xeon).", "r²SCAN+rVV10 single point, 4 runs (10 atoms): from 8 s (48 k-points, spin-polarised, light settings) to 21 s (144 k-points) on 16 vCPUs (Intel Xeon), summing to 57 s.", "r²SCAN+rVV10 single point (10 atoms, 48 k-points, light settings): 20 s on 4 vCPUs (Intel Xeon).", "r²SCAN+rVV10 relaxation, 5 runs (10 atoms): from 11 s (72 k-points, 2 steps) to 52 s (60 k-points, 15 steps) on 16 vCPUs (Intel Xeon), summing to 1.9 min.", "r²SCAN+rVV10 single point with band energies, 3 runs (10 atoms, 80 k-points): from 13 s (bands at 197 k-points) to 16 s (bands at 15 k-points) on 16 vCPUs (Intel Xeon), summing to 43 s.", "Together these used 59 vCPU-minutes."]}}